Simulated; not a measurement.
{"formula": "SrY2O4", "space_group": "Fd-3m", "property": "point defect", "of": {"defect": "Cl on O's site"}, "method": {"name": "HSE06 supercell at one k-point, with the atoms held where r²SCAN left them after a search in PBEsol, and corrected for its size", "program": "VASP 6.6.1, with our DFT code for the band gap and the permittivities, and pydefect 0.10.1 for the correction"}, "notes": ["Charges from +1 to −1 were calculated, in a supercell of 56 atoms whose images lie 9.8 Å apart. There, at one mean-value k-point, away from Γ, VASP relaxed ten defect structures with PBEsol, and then, with r²SCAN, the best at each charge that the defect held. A relaxation stops, often at its first step in the second functional, once it is predicted to gain under 4 meV more in the first or 8 meV in the second, and that gain is counted. One that runs out of steps may have up to 50 meV left. The size correction (after Kumagai and Oba) uses a static permittivity of 13.0.", "Only the nearest neighbours are listed, so longer bonds may be left out.", "The remaining notes are on the crystal's structure and ground state.", "The gap in r²SCAN is typically 20 to 30% too narrow, by our tests."], "caution": "Some of these results are doubtful; see the notes after them.", "values": {"host_band_gap_eV": 5.28, "stable_charges": [1, 0], "further_charges_may_be_stable": true, "transition_levels": [{"charges": "+1/0", "above_valence_band_eV": 5.24, "below_conduction_band_eV": 0.04, "kind": "shallow donor"}]}, "structure": {"origin_choice": 2, "cell": {"a": 9.78}, "sites": [["Sr", "8a", 0.125, 0.125, 0.125], ["Y", "16d", 0.5, 0.5, 0.5], ["O", "32e", 0.2669, 0.2669, 0.2669]], "relaxed_in": "r²SCAN", "starting_structure": "a calculated one from the Open Quantum Materials Database"}, "ground_state": {"method": "r²SCAN", "program": "our DFT code", "energy_above_hull_meV_per_atom": 26, "magnetic_order": "none"}, "notes_on_the_results": {"notes": ["VASP then ran HSE06 on two of the defect's structures and on the perfect cell, with the atoms held. Those are the states that were stable in r²SCAN or might become so, and the hybrid hasn't tested any other charge. The valence-band top is the perfect cell's highest level, moved by r²SCAN's step from its k-point to the true top, and the gap of 5.3 eV is HSE06's by our DFT code.", "As the Fermi level rises through the gap, the defect's charge goes from +1 to 0. (+1/0) is shallow: no deeper state of its electron was found, and a hydrogen-like model with a calculated band mass of 0.47 free-electron masses binds it by roughly 0.038 eV. No negative state was found to be stable in the gap (but no starting structure put a second electron into the first one's distortion).", "Counting from the valence-band top, the study from r²SCAN's energies, in the same gap, has (+1/0) at 5.15 eV. That study's energy at a charge of 0 isn't plain r²SCAN's, whose self-interaction tends to spread a carrier. The trapped electron's energy is taken from its orbital, as calculated in the same structure without that carrier. Not all of that study's levels are settled.", "At a charge of +1, it has 3 Y at 2.78 Å, 1 Sr at 2.80 Å and 3 O at 3.37 Å, where O had 3 Y at 2.29 Å, 1 Sr at 2.40 Å and 3 O at 2.99 Å, and lies 0.5 Å off the site, and one Sr atom has moved 0.9 Å away from the defect's site.", "At a charge of −1 the extra electrons spread widely from each of the search's usual starting structures that settled in PBEsol, whose conduction band lies too low. So four distorted starting structures were relaxed again at a k-point where that band lies 0.78 eV higher. None gave a settled structure with those electrons localised in the gap. A DX centre isn't ruled out.", "A shallow level's depth isn't the hybrid's own, since the model takes its mass and permittivity from the study in r²SCAN. HSE06 often makes so wide a gap too narrow, by a few tenths of an eV or, in the widest, by over 2 eV, so levels may lie further from one edge or both than is given, and one just inside the true gap may be missed.", "The remaining notes are on the crystal's structure and ground state.", "The crystal lies 26 meV per atom above another structure of this formula, a measured one (COD 2002282) in space group Pnma."], "on_the_method": {"known_error": "Twenty donors' levels were 0.13 eV from measured ones on average, but the eight deeper than 0.1 eV were 0.3 off and the worst 1.2."}}, "run_times": {"this_property": ["Our DFT code, r²SCAN single point (14 atoms, 4×4×4 k-mesh): 7 s on 4 vCPUs (AMD EPYC).", "Our DFT code, HSE06 single point with band energies (14 atoms, 3×3×3 k-mesh, bands at 1 k-point): 18 s on 16 vCPUs (AMD EPYC).", "Our DFT code, r²SCAN single point with band energies (14 atoms, 5×5×5 k-mesh, bands at 4 k-points): 9 s on 4 vCPUs (AMD EPYC).", "Our DFT code, r²SCAN DFPT Γ-point phonons, permittivity and Born charges with their ground state (14 atoms, 4×4×4 k-mesh, further k-points of its own for the field's response): 29 s on 16 vCPUs (AMD EPYC).", "pydefect, finite-size charge corrections, 13 runs: 2 to 3 s each on 4 vCPUs, summing to 27 s.", "Its runs, timed or not, include those on the perfect crystal, and the semilocal search for the defect's structures."]}}